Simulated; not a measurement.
{"formula": "BiBO3", "space_group": "R3m", "property": "electric field gradients and quadrupole couplings", "method": {"name": "r²SCAN", "program": "dft", "known_error": "In our tests on 74 crystals, 83 quadrupole couplings of various elements lay typically 10% from the measured ones, and within 25% four times in five, though small ones can be far off."}, "notes": ["The gradients are for atoms at rest. Vzz is the tensor's principal value of largest size. A coupling is the size of eQVzz/h, for the isotope's tabulated quadrupole moment Q (Stone, IAEA, INDC(NDS)-0833, 2021, and for Bi arXiv:2503.19488). The gradients are calculated with harder PAW data than usual, which can change the gradients at elements other than Bi by about a tenth.", "Spin–orbit coupling is left out, which can move the gradients at and beside Bi. In our tests it moved some heavy elements' by next to nothing, and Bi's in Bi₂Se₃ by over half.", "The remaining notes are on the crystal's structure and ground state.", "With spin–orbit coupling a gap in r²SCAN is usually too narrow, so it needn't be nearer the real one than the gap without."], "caution": "Some of these results are doubtful; see the notes after them.", "values": {"sites": {"Bi": {"Vzz_1e21_V_per_m2": -34.3, "asymmetry": 0.0, "Vzz_axis": "along c", "isotope": "209Bi", "quadrupole_coupling_size_MHz": 350, "highest_NQR_line_MHz": 58.3}, "B": {"Vzz_1e21_V_per_m2": 3.22, "asymmetry": 0.0, "isotope": "11B", "quadrupole_coupling_size_MHz": 3.16, "highest_NQR_line_MHz": 1.58}, "O": {"Vzz_1e21_V_per_m2": 7.02, "asymmetry": 0.9, "isotope": "17O", "quadrupole_coupling_size_MHz": 4.35, "highest_NQR_line_MHz": 1.17}}}, "structure": {"cell": {"a": 5.162, "c": 8.04}, "sites": [["Bi", "3a", 0, 0, 0], ["B", "3a", 0, 0, 0.4967], ["O", "9b", 0.1532, 0.8468, 0.4836]], "relaxed_in": "r²SCAN", "starting_structure": "a calculated one from the Open Quantum Materials Database"}, "ground_state": {"method": "r²SCAN", "program": "dft", "energy_above_hull_meV_per_atom": 44, "magnetic_order": "none"}, "notes_on_the_results": {"notes": ["By Löwdin's projections, Bi's p orbital along the axis of Vzz holds 0.57 electrons, and the two across it 0.47 each on average. These counts move charge from anions to cations, so they compare only between sites with like neighbours, and to about 0.03 electron. In our tests an imbalance of under 0.2 electron followed the gradient poorly.", "Where the asymmetry is near 1, Vzz's sign and axis say little.", "The remaining notes are on the crystal's structure and ground state.", "Another structure of this formula, a measured one (COD 7209481) in space group P2_1/c, lies 43 meV per atom below the crystal.", "Without spin–orbit coupling, a wide gap in r²SCAN of an oxide of Bi is typically within about 10% of the measured edge of absorption."]}, "run_times": {"this_property": ["r²SCAN single point with electric field gradients (5 atoms, 9×9×9 k-mesh, 800 eV cutoff): 19 s on 4 vCPUs (Intel Xeon).", "r²SCAN single point (5 atoms, 9×9×9 k-mesh): 14 s on 4 vCPUs (Intel Xeon).", "Together these used 2.2 vCPU-minutes."]}}